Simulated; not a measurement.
{"formula": "CuPd3Se6", "space_group": "R3", "property": "Bader charges", "method": {"name": "r²SCAN, with Bader's analysis of the density", "program": "our DFT code", "known_error": "In our tests on over 100 crystals, our DFT code's and VASP's mean charges of an element differed by 0.01 e in the median, and by about 0.3 e at most, in perchlorates, where our DFT code's match a calculation with all the electrons."}, "notes": ["A Bader charge is not an oxidation state: in a salt it's usually smaller, and in an alloy it also counts how the atoms share the space.", "Our own script averages the atoms' charges, and gives any maximum of the density on a bond between two like atoms of a non-metal or metalloid to those atoms.", "Electrons between the atoms, as in an electride, count as an atom's unless the density has a maximum there."], "structure": {"cell": {"a": 6.428, "c": 16.8}, "sites": [["Cu", "3a", 0, 0, 0], ["Pd", "3a", 0, 0, 0.1982], ["Pd", "3a", 0, 0, 0.5068], ["Pd", "3a", 0, 0, 0.7011], ["Se", "9b", 0.0007, 0.3067, 0.6024], ["Se", "9b", 0.0072, 0.6999, 0.1002]], "relaxed_in": "r²SCAN", "starting_structure": "a calculated one from the Alexandria database"}, "values": {"mean_charges_e": {"Cu": 0.54, "Pd": 0.29, "Se": -0.23}, "mean_basin_volumes_Å3": {"Cu": 11.9, "Pd": 16.2, "Se": 23.3}}, "ground_state": {"method": "r²SCAN", "program": "our DFT code", "energy_above_hull_meV_per_atom": 69, "magnetic_order": "none"}, "run_times": {"this_property": ["Our DFT code, r²SCAN single point with Bader charges (10 atoms, 448 k-points): 18 s on 16 vCPUs (AMD EPYC)."]}}